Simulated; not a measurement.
{"formula": "Lu2Cu2In", "space_group": "P4/mbm", "property": "electron–phonon coupling and superconductivity", "method": {"name": "Harmonic phonons and their coupling to the electrons by linear response in r²SCAN, without spin–orbit coupling, and then the isotropic Eliashberg equations, with an assumed μ* of 0.13, the conventional value (arXiv:cond-mat/9604124), which we take at the phonons' root mean square energy", "program": "dft", "known_error": "In our tests on 39 superconductors it gave 0.3 to 5.5 times the measured transition temperature, and typically 1.3 times, on 20 its λ was typically 1.5 times the value inferred from experiment, and a few metals that hardly superconduct, or don't, got transitions of up to 12 K."}, "notes": ["The mesh of phonons stands for a supercell 13 Å wide. The electrons' smearing of 0.4 eV, with which the phonons were calculated, can hide a weak charge-density wave. For the sums over the Fermi surface, the phonons and their coupling were interpolated onto a much denser mesh.", "Spin fluctuations are left out, and if they are strong here they would lower the transition, or remove it.", "Our own script gets the gap at 0 K, which is Δ and not 2Δ, from the isotropic transition by Mitrović's fit, the coherence length from that gap, and the penetration depth from λ and the plasma energy, as means over directions for a crystal without defects."], "caution": "Some of these results are doubtful; see the notes after them.", "structure": {"cell": {"a": 7.349, "c": 3.644}, "sites": [["Lu", "4g", 0.1704, 0.6704, 0], ["Cu", "4h", 0.3783, 0.8783, 0.5], ["In", "2b", 0, 0, 0.5]], "relaxed_in": "r²SCAN", "starting_structure": "a calculated one from the Materials Project"}, "values": {"electron_phonon_coupling_lambda": 0.45, "lambda_by_the_element_that_moves": {"Lu": 0.23, "Cu": 0.13, "In": 0.09}, "three_lowest_branches_share_of_lambda_percent": 22, "most_strongly_coupled_share_of_the_zone_that_gives_half_of_lambda_percent": 42, "superconducting_temperature_K": 0.42, "superconducting_temperature_at_other_mu_star_K": {"0.10": 0.83, "0.16": 0.18}, "superconducting_temperature_anisotropic_K": 0.49, "superconducting_temperature_by_mcmillans_formula_K": 0.49, "superconducting_temperature_by_allen_and_dynes_formula_K": 0.5, "superconducting_gap_meV": 0.064, "london_penetration_depth_nm": 53, "coherence_length_nm": 1100, "sommerfeld_coefficient_with_phonon_enhancement_mJ_per_K2_per_mol_of_formula_units": 12, "states_of_both_spins_at_fermi_level_per_eV_per_atom": 0.69, "plasma_energy_eV": 4.5, "root_mean_square_fermi_speed_1e6_m_per_s": 0.47, "coupling_weighted_logarithmic_mean_phonon_energy_meV": 11, "coupling_weighted_root_mean_square_phonon_energy_meV": 13, "lambda_times_mean_square_phonon_energy_meV2": 71, "phonon_energy_below_which_half_of_lambda_lies_meV": 11, "highest_phonon_energy_meV": 24}, "ground_state": {"method": "r²SCAN", "program": "dft", "energy_above_hull_meV_per_atom": 0, "magnetic_order": "none"}, "notes_on_the_results": {"notes": ["The anisotropic transition temperature is from equations that let the gap vary over the Fermi surface, and follow the density of states away from the Fermi level. At a quarter of that temperature, the middle 90% of the states at the Fermi level have gaps of 0.056 to 0.091 meV, a spread of 49% of their mean. With a transition under 1 K, that spread is unsure, and isn't among the values.", "With an eighth of the points on the mesh for the Fermi surface, λ comes out 1% lower, and the transition within 0.1 K. The full mesh's density of states is within 3% of the converged one. The phonons' own mesh wasn't refined. At q = (0.5, 0, 0) and q = (0.5, 0, 0.5) in the reciprocal axes of the cell that is given, where a distortion would double the primitive cell, the phonons are merely interpolated, so an instability there could be missed."]}, "run_times": {"this_property": ["r²SCAN single point, 2 runs (10 atoms): 6 s (63 k-points) and 19 s (448 k-points) on 4 vCPUs.", "r²SCAN relaxation (10 atoms, 180 k-points, 5 steps): 31 s on 4 vCPUs (Intel Xeon 6975P-C).", "r²SCAN DFPT electron–phonon coupling with its ground state, Boltzmann resistivity and Eliashberg equations (10 atoms, 216 k-points, 8-point q-mesh, 4,096-point fine k- and q-mesh): 1.8 h on 60 vCPUs (Intel Xeon).", "Together these used 107 vCPU-hours."]}}